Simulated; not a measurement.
{"formula": "Mo2RhIr", "space_group": "Pmm2", "property": "Bader charges", "method": {"name": "r²SCAN, with Bader's analysis of the density", "program": "our DFT code", "known_error": "In our tests on over 100 crystals, our DFT code's and VASP's mean charges of an element differed by 0.01 e in the median, and by about 0.3 e at most, in perchlorates, where our DFT code's match a calculation with all the electrons."}, "notes": ["A Bader charge is not an oxidation state: in a salt it's usually smaller, and in an alloy it also counts how the atoms share the space.", "Our own script averages the atoms' charges, and gives any maximum of the density on a bond between two like atoms of a non-metal or metalloid to those atoms.", "Electrons between the atoms, as in an electride, count as an atom's unless the density has a maximum there.", "The values leave out spin–orbit coupling."], "structure": {"cell": {"a": 2.748, "b": 4.421, "c": 4.81}, "sites": [["Mo", "1a", 0, 0, 0], ["Mo", "1b", 0, 0.5, 0.3425], ["Rh", "1c", 0.5, 0, 0.4944], ["Ir", "1d", 0.5, 0.5, 0.8442]], "relaxed_in": "r²SCAN", "starting_structure": "a calculated one from the Open Quantum Materials Database"}, "values": {"mean_charges_e": {"Mo": 0.77, "Rh": -0.62, "Ir": -0.93}, "mean_basin_volumes_Å3": {"Mo": 13.0, "Rh": 15.3, "Ir": 17.2}}, "ground_state": {"method": "r²SCAN", "program": "our DFT code", "energy_above_hull_meV_per_atom": 0, "magnetic_order": "none"}, "run_times": {"this_property": ["Our DFT code, r²SCAN single point with Bader charges (4 atoms, 3,520 k-points): 52 s on 4 vCPUs (AMD EPYC)."]}}